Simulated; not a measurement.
{"title": "Co-reactant's ligand exchange, on amorphous InGaZnO₄ with 6.9 OH per nm²: first W(NtBu)₂(NMe₂)₂ binds at O–H and loses NMe₂ as HNMe₂; and in this step H₂O replaces the grafted group's NMe₂ with OH, releasing HNMe₂", "sort": "co-reactant's ligand exchange", "process": "Steps of this sort occur in a co-reactant's half-cycle of atomic layer deposition. These molecules and this surface are one of many combinations that were calculated for comparison, and need not be a working process.", "equation": "O–W(NtBu)₂(NMe₂)* + H₂O → O–W(NtBu)₂(OH)* + HNMe₂", "notation": "A star marks what is bound to the surface. The atoms before a grafted atom count the surface's hydrogens that its ligands have taken, and it may be bonded to more. NtBu is tert-butylimido and NMe₂ is dimethylamido.", "surface": "amorphous InGaZnO₄ with 6.9 OH per nm², carrying the product of O–H* + W(NtBu)₂(NMe₂)₂ → O–W(NtBu)₂(NMe₂)* + HNMe₂. Its W atom is bonded to one O and one OH of the face's own", "molecules": ["W(NtBu)₂(NMe₂)₂, bis(tert-butylimido)bis(dimethylamido)tungsten (BTBMW)", "H₂O, water", "HNMe₂, dimethylamine"], "series": [{"series": "on several surfaces: first W(NtBu)₂(NMe₂)₂ binds at X–H and loses NMe₂ as HNMe₂; and in this step H₂O replaces the grafted group's NMe₂ with OH, releasing HNMe₂", "what_changes": "the surface", "here": "amorphous InGaZnO₄ with 6.9 OH per nm²"}], "method": {"slab": "The slab was cut from a glass that the learned potential PET-MAD-S 1.6 quenched from the melt, and that r²SCAN+rVV10 relaxed to zero stress. Its lower part is held, and carries three split water molecules. That potential placed the water, and annealed the slab, and r²SCAN+rVV10 then chose among several forms. This is one patch of 1.2 nm² of one glass, whose sites differ from each other and from other patches'. For this record DFT relaxed all but the 49 held atoms of the slab's 142 (Ga₁₂In₁₂WZn₁₂C₁₀H₃₇N₃O₅₅), in a periodic cell of 10.83 by 10.76 Å at 88° (1.16 nm²) that is 30 Å high.", "dft": "Plane-wave PAW DFT in our DFT code, with a cutoff of 540 eV (around which the plane waves fade out), the Γ point alone, Gaussian smearing of 0.01 eV and a dipole correction. Each gas is one molecule in a box, at the same cutoff. Structures were converged on r²SCAN+rVV10's own forces, to 0.03 eV/Å unless a doubt says otherwise, by our optimiser, in which a learned potential only chooses the next point. Each energy is then a single point with a search for lower electronic states, magnetic ones included. The values in HSE06-D3(BJ), rev-vdW-DF2, RPBE and ωB97M-V are such single points on r²SCAN+rVV10's structures, and not those methods' own minima or saddles. RPBE has no dispersion term, so can put a state that dispersion binds, as it does a large adsorbed molecule, far too high.", "search": "Paths were searched with the potential PET-MAD (PET-MAD-S 1.6, learned from r²SCAN without spin), with D3(BJ) added. From 4 choices of reacting atoms it relaxed 206 poses with the bonds half made, tried to climb from 32 of them to saddles, and drove the bonds from 20 other starts, and found 37 paths, repeats included. The choices were of these sorts: at the grafted W, with the molecule's hydrogen going straight to the NMe₂; at the grafted W, with the molecule's proton passed on by an OH bonded to two Zn; at the grafted W, with the molecule's proton passed on by an OH bonded to one Ga and one In; at the grafted W, with the molecule's proton passed on by an OH bonded to one Ga and one W. A second learned potential made 154 further searches for saddles and relaxed 200 poses of the adsorbed gas. 5 of the lowest paths were then tried in DFT. The record gives one that runs downhill from the gas if there is one, and otherwise the lowest, preferring those without side reactions. Each saddle has a negative curvature in DFT, and was followed down on both sides. A lower path, or another reaction altogether, may exist. Any barrier between the gas and the path's start wasn't searched for in DFT.", "zero_point_terms": "They are harmonic, from the vibrations of 18 atoms at and around the reacting bonds, with all the others held. Each is for r²SCAN+rVV10's own states, and needn't suit a method whose value is between others.", "warnings": "The optimiser's points go through the program's interface for dynamics, which can warn of a trajectory's energy whenever the search jumps to an unrelated structure. A real change of electronic state at a given structure shows against its single point, and is then listed as a doubt."}, "known_errors": ["This sort of step missed our check against measurements. Against 4 measured apparent activation energies, of silanes with silica's OH and of water with Al–CH₃, with zero-point terms added, r²SCAN+rVV10 was off by 0.27 eV on average (31% of their mean size), and too low in 2. On the same structures the error was 0.26 eV (30%) in HSE06-D3(BJ), 0.28 eV (33%) in rev-vdW-DF2, 0.48 eV (56%) in RPBE. Of 5 differences over 0.3 eV between those cases, r²SCAN+rVV10 had the right sign in 3, and was off by 0.45 eV (55%) on average. One reference was measured in supercritical CO₂, and one is our slope through two measured rates. No barrier of a metal precursor, or on a nitride, was checked. As a rough test of energies, one molecule's ligand exchanges in r²SCAN+rVV10 released this share of a whole cycle's measured heat, which includes the film's condensation: 72% for Al₂O₃.", "In 97 random steps of this kind, searched with one potential, a second search with twice the tries found a path more than 0.1 eV lower, or one with no barrier, in 16, where barriers averaged 0.9 eV. Three slower ones hadn't ended, and neither search can find a mechanism that wasn't among its routes.", "On our structures, mostly of non-metals, VASP's single points repeated 133 of r²SCAN+rVV10's barriers to 0.008 eV on average (1% of their mean size), and 159 reaction energies to 0.012 eV (1%). A finer k-mesh moved such values by under 0.01 eV on average (under 1%), and by 0.17 eV at most.", "Energies are electronic ones, extrapolated to no smearing, with no zero-point, thermal or entropy terms and no spin–orbit coupling. They hold for this slab and coverage, and the slab's size wasn't varied for this case."], "reacting_bonds": {"site_and_mechanism": "at the grafted W, with the molecule's hydrogen going straight to the NMe₂", "bonds_to_form": ["H144–N135", "W105–O143"], "bonds_to_break": ["O143–H144"], "bonds_free_to_break_or_stay": ["W105–N135"]}, "outcome": "One saddle was found on the path.", "values": [{"quantity": "barrier", "definition": "The energy of the saddle less that of the adsorbed complex. The path itself starts 0.27 eV above the latter, and no barrier between those two was calculated.", "eV": {"r²SCAN+rVV10": 0.98, "HSE06-D3(BJ)": 1.14, "rev-vdW-DF2": 0.93, "RPBE": 0.73, "ωB97M-V": 1.11}, "agreement": "The slab's 4 methods with dispersion span 0.21 eV, or 21% of r²SCAN+rVV10's value.", "zero_point_term_to_add_eV": {"r²SCAN+rVV10": -0.1}}, {"quantity": "saddle's energy from the gas", "definition": "The energy of the saddle less that of the reactants apart. It's negative where the saddle lies below the gas's level.", "eV": {"r²SCAN+rVV10": -0.02, "HSE06-D3(BJ)": 0.22, "rev-vdW-DF2": 0.01, "RPBE": 0.43, "ωB97M-V": 0.18}, "agreement": "The slab's 4 methods with dispersion lie on both sides of zero, and span 0.24 eV.", "zero_point_term_to_add_eV": {"r²SCAN+rVV10": 0.01}}, {"quantity": "reverse barrier", "definition": "The energy of the saddle less that of the path's end.", "eV": {"r²SCAN+rVV10": 1.19, "HSE06-D3(BJ)": 1.14, "rev-vdW-DF2": 1.05, "RPBE": 0.56, "ωB97M-V": 1.38}, "agreement": "The slab's 4 methods with dispersion span 0.33 eV, or 28% of r²SCAN+rVV10's value.", "zero_point_term_to_add_eV": {"r²SCAN+rVV10": -0.15}}, {"quantity": "adsorption energy", "definition": "The energy of the adsorbed complex less that of the reactants apart. It's negative where the gas binds, before it reacts. Only places near the reacting sites were searched.", "eV": {"r²SCAN+rVV10": -0.99, "HSE06-D3(BJ)": -0.92, "rev-vdW-DF2": -0.91, "RPBE": -0.3, "ωB97M-V": -0.93}, "agreement": "The slab's 4 methods with dispersion agree on the sign, and span 0.08 eV, or 8% of r²SCAN+rVV10's value. RPBE, without dispersion, has the same sign as r²SCAN+rVV10.", "zero_point_term_to_add_eV": {"r²SCAN+rVV10": 0.11}}, {"quantity": "reaction energy", "definition": "The energy of the products apart less that of the reactants apart. It's negative where the step releases energy. The surface after was relaxed from this path's end, and may not be in its lowest form.", "eV": {"r²SCAN+rVV10": -0.21, "HSE06-D3(BJ)": -0.14, "rev-vdW-DF2": -0.16, "RPBE": -0.33, "ωB97M-V": -0.18}, "agreement": "The slab's 4 methods with dispersion agree on the sign, and span 0.07 eV, or 33% of r²SCAN+rVV10's value. RPBE, without dispersion, has the same sign as r²SCAN+rVV10.", "zero_point_term_to_add_eV": {"r²SCAN+rVV10": 0.06}}, {"quantity": "reaction energy to the lowest product found", "definition": "The same equation's energy, to the lowest product of a separate search over sites and conformers, which a learned potential proposed and DFT relaxed. No path to that product was calculated. This case's series take this value. Its route or site, before it relaxed: at the grafted W, with the molecule's proton passed on by an OH bonded to one Ga and one W. In it O66 is bonded to H144, Ga81 and W105; W105 is bonded to N124, O97, N110, O143 and O66; O143 is bonded to H145 and W105; H144 is bonded to O66.", "eV": {"r²SCAN+rVV10": -0.58, "HSE06-D3(BJ)": -0.54, "rev-vdW-DF2": -0.55, "RPBE": -0.9, "ωB97M-V": -0.51}, "agreement": "The slab's 4 methods with dispersion agree on the sign, and span 0.07 eV, or 12% of r²SCAN+rVV10's value. RPBE, without dispersion, has the same sign as r²SCAN+rVV10."}, {"quantity": "reaction energy before anything leaves", "definition": "The energy of the path's end less that of the reactants apart.", "eV": {"r²SCAN+rVV10": -1.21, "HSE06-D3(BJ)": -0.91, "rev-vdW-DF2": -1.04, "RPBE": -0.13, "ωB97M-V": -1.2}, "agreement": "The slab's 4 methods with dispersion agree on the sign, and span 0.30 eV, or 25% of r²SCAN+rVV10's value. RPBE, without dispersion, has the same sign as r²SCAN+rVV10.", "zero_point_term_to_add_eV": {"r²SCAN+rVV10": 0.16}}, {"quantity": "desorption energy of what leaves", "definition": "The energy of the products apart less that of the path's end. It includes the surface's relaxation afterwards, and no barrier to it was searched for.", "eV": {"r²SCAN+rVV10": 1.0, "HSE06-D3(BJ)": 0.78, "rev-vdW-DF2": 0.88, "RPBE": -0.19, "ωB97M-V": 1.02}, "agreement": "The slab's 4 methods with dispersion agree on the sign, and span 0.24 eV, or 24% of r²SCAN+rVV10's value. RPBE, without dispersion, has the opposite sign to r²SCAN+rVV10.", "zero_point_term_to_add_eV": {"r²SCAN+rVV10": -0.1}}], "rate_constants": {"about": "log₁₀ of rates in s⁻¹ over one saddle at one site, by harmonic transition-state theory. Each takes its method's energies, and r²SCAN+rVV10's quantum vibrations of the atoms that the zero-point terms cover, with those under 50 cm⁻¹ raised to that. The spread is that of the methods with dispersion. It isn't the whole error, since tunnelling, other paths, anharmonic motion and the other atoms' entropy are left out. None is given where a barrier is too low for the theory, or from a molecule that the method binds by under 3kT. They haven't been checked against measurements, and aren't rates of growth or etching.", "tables": [{"of": "From the gas over the saddle. It's for a free site and an ideal gas at 1 Torr, and holds while adsorbed molecules mostly desorb again. None is given where they would mostly fill the site.", "rates": [{"celsius": 200, "log10_per_second": {"r²SCAN+rVV10": 2.0, "HSE06-D3(BJ)": -0.6, "rev-vdW-DF2": 1.7, "RPBE": -2.7, "ωB97M-V": 0.0}, "spread_in_decades": 2.6}, {"celsius": 300, "log10_per_second": {"r²SCAN+rVV10": 2.0, "HSE06-D3(BJ)": -0.2, "rev-vdW-DF2": 1.7, "RPBE": -2.0, "ωB97M-V": 0.3}, "spread_in_decades": 2.2}, {"celsius": 400, "log10_per_second": {"r²SCAN+rVV10": 2.0, "HSE06-D3(BJ)": 0.1, "rev-vdW-DF2": 1.7, "RPBE": -1.4, "ωB97M-V": 0.5}, "spread_in_decades": 1.9}]}, {"of": "From the adsorbed complex over the saddle. The molecule can desorb instead, so this doesn't rank gases by how readily they react.", "rates": [{"celsius": 100, "log10_per_second": {"r²SCAN+rVV10": 0.7, "HSE06-D3(BJ)": -1.6, "rev-vdW-DF2": 1.3, "RPBE": 4.0, "ωB97M-V": -1.1}, "spread_in_decades": 2.9}, {"celsius": 200, "log10_per_second": {"r²SCAN+rVV10": 3.2, "HSE06-D3(BJ)": 1.4, "rev-vdW-DF2": 3.7, "RPBE": 5.8, "ωB97M-V": 1.8}, "spread_in_decades": 2.3}, {"celsius": 300, "log10_per_second": {"r²SCAN+rVV10": 4.8, "HSE06-D3(BJ)": 3.4, "rev-vdW-DF2": 5.3, "RPBE": 7.0, "ωB97M-V": 3.7}, "spread_in_decades": 1.9}, {"celsius": 400, "log10_per_second": {"r²SCAN+rVV10": 6.0, "HSE06-D3(BJ)": 4.7, "rev-vdW-DF2": 6.4, "RPBE": 7.9, "ωB97M-V": 5.0}, "spread_in_decades": 1.7}]}, {"of": "Backwards from the path's end over the saddle. The molecule can desorb instead, so this doesn't rank gases by how readily they react.", "rates": [{"celsius": 100, "log10_per_second": {"r²SCAN+rVV10": -1.1, "HSE06-D3(BJ)": -0.4, "rev-vdW-DF2": 0.8, "RPBE": null, "ωB97M-V": -3.5}, "spread_in_decades": 4.3}, {"celsius": 200, "log10_per_second": {"r²SCAN+rVV10": 2.0, "HSE06-D3(BJ)": 2.5, "rev-vdW-DF2": 3.5, "RPBE": null, "ωB97M-V": 0.0}, "spread_in_decades": 3.5}, {"celsius": 300, "log10_per_second": {"r²SCAN+rVV10": 3.9, "HSE06-D3(BJ)": 4.4, "rev-vdW-DF2": 5.2, "RPBE": null, "ωB97M-V": 2.3}, "spread_in_decades": 2.9}, {"celsius": 400, "log10_per_second": {"r²SCAN+rVV10": 5.3, "HSE06-D3(BJ)": 5.7, "rev-vdW-DF2": 6.4, "RPBE": null, "ωB97M-V": 4.0}, "spread_in_decades": 2.4}]}]}, "notes": ["The first path began above the adsorbed complex, and had its top at +0.12 eV from the reactants apart in r²SCAN+rVV10. So the potential also drove the step's bonds from that complex, and DFT tried the lowest of those paths. This record gives the second path. The first's last energy is -0.49 eV.", "HSE06-D3(BJ)'s values are less sure, since the program warned of the surface before the step, the saddle, the adsorbed complex and the surface after the step (dispersion reference change)."], "states": {"about": "All of these are r²SCAN+rVV10's, unless a key names another method. An atom's number is its place in the cell, and a bonded neighbour is any atom within about 1.3 times the sum of the covalent radii, which at a saddle can be a mere contact. Energies count from the surface before the step, with any arriving gas far away. An imaginary wavenumber is from DFT's curvature along a direction that the optimiser's model gave, so its size is a lower limit. Stiff vibrations are the harmonic ones above 1300 cm⁻¹, of the atoms around the reacting bonds alone. A slab's gap and edges are those of the whole thin slab at its k-points, surface states and underside included, so they aren't the material's own. Where a molecule has no bound empty level, its LUMO is a state of its box. The dipole is the whole cell's, and is positive where its positive end is on top.", "in_order": [{"state": "the surface before the step", "is": "a minimum", "lengths_Å": {"W105–N135": 1.97}, "bonded_neighbours_Å": {"W105": "N124 1.75, N110 1.92, N135 1.97, O97 1.87, O66 2.26", "N135": "C134 1.45, C136 1.46, W105 1.97"}, "bader_charges_e": {"W105": 2.67, "N135": -1.21}, "gap_eV": {"r²SCAN+rVV10": 1.54, "HSE06-D3(BJ)": 2.42}, "band_edges_from_the_vacuum_eV": {"r²SCAN+rVV10": {"highest_filled": -5.07, "lowest_empty": -3.53}, "HSE06-D3(BJ)": {"highest_filled": -5.64, "lowest_empty": -3.22}}, "dipole_e_Å": -0.06}, {"state": "the arriving gas", "is": "a molecule of H₂O", "lengths_Å": {"O143–H144": 0.96}, "stiff_vibrations_per_cm": [1642, 3811, 3913], "bonded_neighbours_Å": {"O143": "H144 0.96, H145 0.96", "H144": "O143 0.96"}, "bader_charges_e": {"O143": -1.13, "H144": 0.57}, "homo_lumo_gap_eV": {"r²SCAN+rVV10": 7.22, "HSE06-D3(BJ)": 7.97}}, {"state": "the adsorbed complex", "is": "a minimum off the path, the lowest that was found with the gas whole, which may lie at another site", "energy_eV": -0.99, "lengths_Å": {"O143–H144": 0.98, "O143–H104": 1.69, "H144–O99": 1.82}, "bonded_neighbours_Å": {"O99": "H100 0.97, In63 2.15, Zn75 2.19", "H104": "O76 1.00", "O143": "H145 0.98, H144 0.98", "H144": "O143 0.98"}, "bader_charges_e": {"O99": -1.27, "H104": 0.64, "O143": -1.25, "H144": 0.62, "sum over the atoms from the gas": -0.01}, "gap_eV": {"r²SCAN+rVV10": 1.59, "HSE06-D3(BJ)": 2.48}, "dipole_e_Å": -0.11}, {"state": "the path's start", "is": "a minimum", "energy_eV": -0.72, "lengths_Å": {"H144–N135": 3.43, "W105–O143": 3.39, "O143–H144": 0.97, "W105–N135": 1.97}}, {"state": "the saddle", "is": "a saddle", "energy_eV": -0.02, "lengths_Å": {"H144–N135": 1.39, "W105–O143": 2.49, "O143–H144": 1.12, "W105–N135": 2.13}, "angles_deg": {"O143–H144–N135": 148, "W105–N135–H144": 79, "H144–O143–W105": 68, "N135–W105–O143": 63}, "imaginary_wavenumber_per_cm": 446, "bonded_neighbours_Å": {"W105": "N124 1.75, N110 1.89, N135 2.13, O97 1.88, O66 2.21, O143 2.49", "N135": "C136 1.46, C134 1.46, W105 2.13", "O143": "H145 0.96, H144 1.12, W105 2.49", "H144": "O143 1.12"}, "bader_charges_e": {"W105": 2.71, "N135": -1.22, "O143": -1.22, "H144": 0.58}, "gap_eV": {"r²SCAN+rVV10": 1.83, "HSE06-D3(BJ)": 2.79}, "dipole_e_Å": 0.14}, {"state": "the path's end", "is": "a minimum", "energy_eV": -1.21, "lengths_Å": {"H144–N135": 1.02, "W105–O143": 2.0, "O143–H144": 2.18, "W105–N135": 2.36}, "bonded_neighbours_Å": {"W105": "N124 1.75, N110 1.96, N135 2.36, O97 1.90, O143 2.00, O66 2.15", "N135": "H144 1.02, C134 1.47, C136 1.47, W105 2.36", "O143": "H145 0.96, W105 2.00", "H144": "N135 1.02"}, "bader_charges_e": {"W105": 2.8, "N135": -1.09, "O143": -1.18, "H144": 0.43}, "gap_eV": {"r²SCAN+rVV10": 1.62, "HSE06-D3(BJ)": 2.52}, "dipole_e_Å": 0.0}, {"state": "the surface after the step", "is": "a minimum", "lengths_Å": {"W105–O143": 1.95}, "stiff_vibrations_per_cm": [3738, 3794], "bonded_neighbours_Å": {"W105": "N124 1.75, N110 1.92, O97 1.87, O143 1.95, O66 2.10", "O143": "H145 0.96, W105 1.95"}, "bader_charges_e": {"W105": 2.76, "O143": -1.16}, "gap_eV": {"r²SCAN+rVV10": 1.86, "HSE06-D3(BJ)": 2.93}, "band_edges_from_the_vacuum_eV": {"r²SCAN+rVV10": {"highest_filled": -5.41, "lowest_empty": -3.55}, "HSE06-D3(BJ)": {"highest_filled": -6.15, "lowest_empty": -3.23}}, "dipole_e_Å": -0.07}, {"state": "the leaving gas", "is": "a molecule of C₂H₇N", "lengths_Å": {"H144–N135": 1.01}, "bonded_neighbours_Å": {"N135": "H144 1.01, C134 1.45, C136 1.45", "H144": "N135 1.01"}, "bader_charges_e": {"N135": -1.03, "H144": 0.34}, "homo_lumo_gap_eV": {"r²SCAN+rVV10": 5.15, "HSE06-D3(BJ)": 5.6}}]}, "structures": {"about": "Positions in Å of the reacting groups and the atoms that hold them, with the vacuum along +z. The slab is periodic in its plane, so two bonded atoms may be printed a cell apart. The minima and saddles are r²SCAN+rVV10's.", "the path's start": "O66 6.45 6.39 16.60; O97 6.28 9.10 17.17; W105 6.29 7.69 18.43; N110 7.91 6.67 18.59; N124 6.31 8.67 19.88; C134 3.84 5.94 17.86; N135 4.60 6.77 18.80; C136 3.77 7.01 19.97; H137 4.43 5.74 16.97; H138 2.91 6.44 17.58; H139 3.55 5.00 18.36; H140 4.36 7.46 20.77; H141 3.36 6.06 20.34; H142 2.93 7.67 19.73; O143 3.67 9.80 17.99; H144 4.57 10.01 17.68; H145 3.08 10.54 17.74", "the saddle": "O66 6.46 6.39 16.66; O97 6.54 9.09 17.25; W105 6.32 7.67 18.46; N110 7.96 6.75 18.64; N124 6.22 8.65 19.91; C134 4.48 5.13 18.27; N135 4.82 6.28 19.09; C136 4.62 5.98 20.50; H137 4.36 5.41 17.23; H138 3.52 4.71 18.60; H139 5.25 4.35 18.32; H140 4.83 6.85 21.11; H141 5.27 5.16 20.84; H142 3.58 5.67 20.67; O143 3.94 8.25 17.99; H144 4.03 7.33 18.62; H145 3.71 9.01 18.53", "the path's end": "O66 6.54 5.87 16.16; O97 5.83 8.62 16.99; W105 5.61 6.91 17.80; N110 7.45 6.59 18.37; N124 4.69 7.45 19.18; C134 6.29 3.71 18.50; N135 5.18 4.65 18.29; C136 4.10 4.39 19.25; H137 7.07 3.91 17.77; H138 5.95 2.67 18.39; H139 6.69 3.84 19.50; H140 3.24 4.99 18.99; H141 4.44 4.67 20.25; H142 3.81 3.34 19.25; O143 4.10 6.37 16.60; H144 4.78 4.44 17.38; H145 3.23 6.68 16.89"}, "run_times": ["search for the lowest product with the learned potential PET-MAD and D3(BJ), 2 runs (145 to 152 atoms): 768 to 933 s each on 16 vCPUs (AMD EPYC).", "first guesses at the step's saddles with the learned potential PET-MAD and D3(BJ), 2 runs (145 to 152 atoms): 854 to 1,010 s each on 16 vCPUs (AMD EPYC).", "relaxations with a learned potential, and not DFT, 3 runs (135 to 145 atoms): 34 to 64 s each on one shared H100.", "checks of the proposed structures with the learned potential PET-MAD and D3(BJ), 3 runs (145 to 152 atoms): 79 to 575 s each on 8 vCPUs (AMD EPYC, Intel Xeon).", "r²SCAN+rVV10 relaxation in our DFT code, with the learned potential PET-MAD choosing the steps, 16 runs (105 to 145 atoms): 52 to 608 s each on 16 vCPUs (AMD EPYC, AMD EPYC 9755, Intel Xeon).", "r²SCAN+rVV10 single point in our DFT code, with a search for lower electronic states, 23 runs (105 to 145 atoms): 77 to 606 s each on 16 vCPUs (AMD EPYC, AMD EPYC 9755, Intel Xeon, Intel Xeon 6975P-C).", "r²SCAN+rVV10 relaxation of a molecule in our DFT code, with the learned potential PET-MAD choosing the steps (47 atoms): 56 s on 16 vCPUs (AMD EPYC).", "r²SCAN+rVV10 single point of a molecule in our DFT code, with a search for lower electronic states (47 atoms): 54 s on 16 vCPUs (AMD EPYC).", "relaxations with the learned potential PET-MAD and D3(BJ), 2 runs (135 to 142 atoms): 167 to 210 s each on 16 vCPUs (AMD EPYC, Intel Xeon).", "search for the step's paths with the learned potential PET-MAD and D3(BJ) (145 atoms): 10,278 s on 16 vCPUs (AMD EPYC).", "searches for saddles and their ends with a learned potential, and not DFT, 3 runs (145 atoms): 30 to 487 s each on one shared H100.", "turning groups about their bonds, with no energies: 4 s on 4 vCPUs (AMD EPYC).", "r²SCAN+rVV10 relaxation of a molecule in our DFT code, with the learned potential PET-MAD choosing the steps, 4 runs (3 to 10 atoms): 12 to 77 s each on 8 vCPUs (AMD EPYC, AMD EPYC 9755, Intel Xeon).", "r²SCAN+rVV10 single point of a molecule in our DFT code, with a search for lower electronic states, 4 runs (3 to 10 atoms): 15 to 78 s each on 8 vCPUs (AMD EPYC, AMD EPYC 9755, Intel Xeon).", "r²SCAN+rVV10 search for saddles and their ends in our DFT code, with the learned potential PET-MAD choosing the steps, 2 runs (145 atoms): 1,364 to 2,289 s each on 16 vCPUs (AMD EPYC, AMD EPYC 9755).", "rev-vdW-DF2 single point in our DFT code, with a search for lower electronic states, 2 runs (135 to 142 atoms): 99 to 244 s each on 16 vCPUs (Intel Xeon, Intel Xeon 6975P-C).", "RPBE single point in our DFT code, with a search for lower electronic states, 2 runs (135 to 142 atoms): 59 to 63 s each on 16 vCPUs (Intel Xeon).", "HSE06-D3(BJ) single point in our DFT code, with a search for lower electronic states, 2 runs (135 to 142 atoms): 19 s each on one H100.", "ωB97M-V single point in our DFT code, with a search for lower electronic states, 2 runs (135 to 142 atoms): 32 to 35 s each on one H100.", "rev-vdW-DF2 single point of a molecule in our DFT code, with a search for lower electronic states, 3 runs (3 to 10 atoms): 11 to 29 s each on 8 vCPUs (AMD EPYC, AMD EPYC 9755).", "RPBE single point of a molecule in our DFT code, with a search for lower electronic states, 3 runs (3 to 10 atoms): 6 to 16 s each on 8 vCPUs (AMD EPYC, AMD EPYC 9755).", "HSE06-D3(BJ) single point of a molecule in our DFT code, with a search for lower electronic states, 3 runs (3 to 10 atoms): 12 to 29 s each on 8 vCPUs (AMD EPYC, AMD EPYC 9755).", "ωB97M-V single point of a molecule in our DFT code, with a search for lower electronic states, 3 runs (3 to 10 atoms): 34 to 111 s each on 8 vCPUs (AMD EPYC, AMD EPYC 9755).", "rev-vdW-DF2 single points on 4 structures in our DFT code, with a search for lower electronic states, 2 runs (145 atoms): 362 to 384 s each on 16 vCPUs (AMD EPYC 9755, Intel Xeon).", "RPBE single points on 4 structures in our DFT code, with a search for lower electronic states, 2 runs (145 atoms): 125 to 252 s each on 16 vCPUs (AMD EPYC, AMD EPYC 9755).", "HSE06-D3(BJ) single points on 4 structures in our DFT code, with a search for lower electronic states, 2 runs (145 atoms): 59 to 75 s each on one H100.", "ωB97M-V single points on 4 structures in our DFT code, with a search for lower electronic states, 2 runs (145 atoms): 115 to 130 s each on one H100.", "r²SCAN+rVV10 force constants by finite differences in our DFT code, 8 runs (135 to 145 atoms): 416 to 4,252 s each on 16 vCPUs (AMD EPYC, AMD EPYC 9755, Intel Xeon, Intel Xeon 6975P-C).", "r²SCAN+rVV10 force constants by finite differences in our DFT code, 3 runs (3 to 10 atoms): 35 to 382 s each on 8 vCPUs (AMD EPYC, AMD EPYC 9755).", "search for paths from the adsorbed complex with the learned potential PET-MAD and D3(BJ) (145 atoms): 5,417 s on 8 vCPUs (AMD EPYC 9755).", "r²SCAN+rVV10 search for a saddle in our DFT code, with the learned potential PET-MAD choosing the steps, 2 runs (145 atoms): 234 to 423 s each on 16 vCPUs (AMD EPYC 9755)."]}